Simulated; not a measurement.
{"material": "amorphous SiO₂/largely crystalline HfO₂ with an oxide layer of 75% Lu and 25% Rb", "family": "dipole layers between amorphous silica and largely crystalline hafnia", "design": {"dopant": "Rb", "codopant": "Lu", "share": 75}, "added_cations_1e14_per_cm2": {"Lu": 5.44, "Rb": 1.81}, "method": "Learned potentials made this structure. NEP89 quenched the two films, and PET-MAD relaxed them, and then, with every mass set to 25 u, melted the middle of the stack at 5000 K, held it at 3200 K for 4.5 ps, cooled it to 1400 K in 9 ps and then to 100 K, and relaxed it. r²SCAN at 500 eV (PAW, Γ point, dipole correction) then relaxed it for up to 12 steps, towards 0.12 eV/Å. Atoms tagged 0 stayed where the potentials put them, and those tagged 2 moved as one body. The undoped stacks' and crystalline oxides' values were calculated beforehand in the DFT code, with the same PAW files. A threshold shift is the vacuum step of a blank, which is the same stack with a layer of HfO₂, less this stack's.", "check_against_measurements": "This method missed its check: for six elements, differences between mean shifts were 0.32 V off, where 0.25 was allowed and predicting no change gives 0.44. That supports a large change's direction, and not its size. The other quantities are unchecked. No measured shift was compared for Lu. No measured shift was compared for Rb.", "limits": "There is no silicon channel, gate metal or fixed charge, and the layer was put at the interface by hand. The potentials have no explicit long-range electrostatics. PET-MAD's energies favour large dipoles more than r²SCAN's do, so it probably exaggerates differences between layers. The slab's free faces can set its gap. The melt's height is fixed by an assumed volume for each oxide, which the added thickness mostly repeats.", "note": "This is one small glass. Its step scatters from glass to glass by 0.6 to 1.2 V, depending on the layer, so only the mean of many is a prediction. A state's shares are as the DFT code divides it among the atoms, and another division would give other shares.", "zero_of_the_shifts": "The blank only adds HfO₂ to HfO₂, which should shift nothing, yet its vacuum step lies 0.26 ± 0.05 V from that of the stack with no layer, for an unknown cause. So the zero of these shifts is unsure by about that much, and those from the blank were mostly more negative than the measured ones.", "threshold_shift_of_all_cells_V": {"mean": -0.663, "standard_error": 0.092, "cells": 127, "mean_from_the_stack_with_no_layer": -0.401}, "r2SCAN": {"vacuum_step_hafnia_less_silica_eV": -0.144, "slab_gap_eV": 4.19, "highest_filled_state_shares": {"O": 0.86, "Si": 0.0, "Hf": 0.02, "Lu": 0.12, "Rb": 0.0}, "lowest_empty_state_shares": {"O": 0.7, "Si": 0.23, "Hf": 0.01, "Lu": 0.02, "Rb": 0.04}, "threshold_shift_V": -0.772, "largest_force_left_eV_per_angstrom": 0.085, "dopants": {"Lu": {"effective_coordination_number": 5.08, "oxygen_bond_angstrom": 2.197, "share_of_its_oxygens_on_Si": 0.38, "share_of_its_oxygens_on_Hf": 0.52}, "Rb": {"effective_coordination_number": 8.55, "oxygen_bond_angstrom": 3.079, "share_of_its_oxygens_on_Si": 0.89, "share_of_its_oxygens_on_Hf": 0.28}}, "Si_O_Si_bridges": 43, "oxygens_on_one_Si": 10, "O_O_bonds": 0}, "structure_from_the_learned_potentials": {"cell_angstrom": [10.5, 10.5, 29.0], "elements": "O O O O O O O O O O Si O O Si O Si O Si Si Si O O Si O Si Si O O O O O O O O O Si Si Si Si O O O O Si Si Si Si O O O O O O Si O Si Si Si O Si Si O O O Si O O O O O O O O O Hf O O Hf O O O O Hf Hf O Hf Hf O O O O O O O Hf Hf Hf O O O Hf O O O O Hf O O O O O Hf Hf O O O O Hf O O O Hf Hf O O Hf Hf O O O Hf O Hf O O Hf Hf O Hf O Hf O O O Lu O Rb O Lu O O Lu Lu Rb O O O O O O Lu Lu", "tags": "111111010110011001101100110001111110100000001100101011010100010101000000212212122222111121121111122112211112221212222211212122112222211111212211111111111111111111", "positions_angstrom": [[3.447, 6.346, 13.464], [9.895, 4.827, 16.009], [9.362, 9.784, 10.898], [0.787, 0.833, 10.376], [9.641, 3.23, 9.684], [9.838, 3.608, 13.654], [4.453, 9.65, 6.809], [0.837, 3.108, 11.597], [8.537, 1.467, 6.36], [9.683, 5.192, 11.325], [4.617, 5.838, 12.391], [7.376, 3.233, 5.047], [0.946, 4.693, 7.049], [5.846, 0.609, 12.338], [5.56, 0.344, 10.711], [6.876, 3.673, 8.97], [5.668, 2.308, 6.572], [9.319, 3.54, 15.266], [0.526, 2.466, 10.136], [7.638, 4.477, 6.088], [7.519, 4.716, 10.009], [6.992, 2.105, 9.393], [7.037, 1.801, 5.832], [3.736, 7.984, 8.868], [0.061, 4.323, 12.397], [10.238, 10.258, 9.642], [4.227, 7.091, 6.461], [0.634, 2.072, 6.64], [2.06, 8.692, 6.942], [0.022, 8.435, 12.938], [2.262, 4.472, 15.012], [4.228, 6.238, 10.829], [8.046, 8.023, 12.159], [1.169, 5.387, 12.833], [8.778, 10.184, 17.747], [10.15, 5.696, 7.072], [0.126, 8.223, 14.581], [1.544, 3.213, 7.378], [5.978, 0.838, 9.219], [6.539, 0.26, 5.455], [0.088, 8.867, 8.774], [5.784, 6.479, 8.437], [7.687, 3.846, 7.586], [4.573, 2.698, 7.698], [6.465, 8.165, 12.041], [4.926, 7.139, 9.647], [0.469, 8.68, 7.192], [9.09, 5.178, 5.947], [5.941, 8.071, 10.505], [5.279, 3.87, 8.612], [5.748, 6.964, 12.914], [10.352, 9.984, 6.417], [4.733, 1.114, 13.473], [9.147, 9.207, 12.428], [9.738, 0.863, 8.547], [2.02, 5.787, 14.142], [5.798, 6.813, 6.83], [9.144, 4.781, 9.856], [4.536, 1.378, 8.654], [9.944, 0.983, 6.946], [3.575, 8.362, 7.279], [9.236, 7.939, 15.341], [6.461, 5.6, 6.001], [1.263, 7.064, 14.806], [6.073, 9.755, 6.672], [8.759, 10.203, 13.592], [9.519, 5.755, 8.566], [6.605, 8.215, 6.52], [3.15, 3.108, 7.037], [6.627, 10.364, 8.087], [1.504, 2.949, 8.966], [10.481, 7.232, 6.675], [4.708, 1.37, 22.136], [1.724, 8.004, 17.905], [1.206, 8.091, 23.525], [1.203, 9.345, 21.942], [3.6, 8.998, 15.254], [6.455, 5.506, 22.425], [9.759, 2.089, 15.984], [1.208, 6.619, 22.138], [6.454, 4.132, 23.895], [8.202, 9.347, 21.942], [9.956, 5.508, 22.425], [4.708, 2.839, 23.527], [2.957, 2.755, 20.117], [1.345, 4.074, 19.757], [6.39, 6.396, 18.458], [8.73, 2.418, 18.759], [8.205, 6.622, 22.135], [6.232, 9.16, 15.608], [1.176, 10.473, 18.185], [1.209, 4.093, 21.945], [9.984, 0.127, 20.226], [2.899, 8.074, 20.143], [3.086, 6.682, 18.632], [8.454, 9.308, 19.647], [2.189, 9.473, 16.559], [2.958, 1.692, 23.953], [2.955, 4.132, 23.904], [0.708, 9.585, 15.245], [10.008, 1.306, 17.88], [9.951, 1.693, 23.952], [2.958, 6.943, 23.953], [5.061, 3.726, 15.643], [4.714, 5.112, 18.327], [4.657, 3.793, 19.861], [10.046, 8.063, 19.894], [6.455, 9.383, 23.9], [8.206, 1.375, 22.127], [4.706, 6.621, 22.134], [6.645, 1.28, 16.015], [9.953, 0.257, 22.426], [1.142, 9.122, 19.806], [6.454, 6.94, 23.952], [9.956, 6.943, 23.951], [4.712, 9.346, 21.94], [4.703, 4.094, 21.944], [2.955, 0.257, 22.425], [1.976, 4.995, 18.059], [7.904, 7.653, 18.551], [1.205, 1.37, 22.142], [4.582, 9.38, 19.79], [4.707, 8.091, 23.525], [4.105, 10.225, 17.989], [2.956, 9.384, 23.894], [8.206, 2.841, 23.521], [3.477, 4.4, 16.623], [4.202, 2.732, 17.884], [8.206, 4.099, 21.939], [6.46, 1.69, 23.95], [8.205, 8.091, 23.526], [9.954, 4.134, 23.896], [6.458, 0.254, 22.424], [2.958, 5.363, 20.321], [5.947, 9.508, 12.749], [2.827, 1.359, 18.52], [8.103, 3.938, 19.833], [6.464, 5.351, 20.314], [1.206, 2.842, 23.529], [2.959, 0.144, 20.261], [2.957, 5.504, 22.43], [9.951, 9.384, 23.898], [9.976, 4.802, 20.182], [6.488, 10.026, 20.152], [8.793, 6.41, 16.755], [4.92, 7.725, 18.694], [2.718, 9.0, 12.024], [7.705, 3.614, 15.213], [5.121, 7.428, 15.261], [3.674, 6.404, 16.497], [5.129, 4.382, 12.596], [6.508, 3.046, 17.14], [6.116, 3.027, 13.87], [1.449, 1.616, 14.01], [6.329, 2.836, 19.502], [7.011, 1.666, 12.509], [2.717, 0.955, 16.339], [1.054, 2.509, 18.493], [6.655, 6.467, 16.434], [7.748, 4.821, 18.061], [8.043, 10.12, 15.628], [4.8, 0.283, 15.67]]}, "structure_after_r2SCAN": {"cell_angstrom": [10.5, 10.5, 29.0], "elements": "O O O O O O O O O O Si O O Si O Si O Si Si Si O O Si O Si Si O O O O O O O O O Si Si Si Si O O O O Si Si Si Si O O O O O O Si O Si Si Si O Si Si O O O Si O O O O O O O O O Hf O O Hf O O O O Hf Hf O Hf Hf O O O O O O O Hf Hf Hf O O O Hf O O O O Hf O O O O O Hf Hf O O O O Hf O O O Hf Hf O O Hf Hf O O O Hf O Hf O O Hf Hf O Hf O Hf O O O Lu O Rb O Lu O O Lu Lu Rb O O O O O O Lu Lu", "tags": "111111010110011001101100110001111110100000001100101011010100010101000000212212122222111121121111122112211112221212222211212122112222211111212211111111111111111111", "positions_angstrom": [[3.656, 6.361, 13.339], [10.243, 4.894, 15.86], [9.29, 9.815, 10.798], [0.792, 0.827, 10.371], [9.641, 3.214, 9.7], [10.078, 3.655, 13.544], [4.453, 9.65, 6.809], [0.982, 3.17, 11.501], [8.537, 1.467, 6.36], [9.77, 5.231, 11.276], [4.801, 5.798, 12.301], [7.376, 3.233, 5.047], [0.946, 4.693, 7.049], [6.023, 0.587, 12.266], [5.574, 0.313, 10.687], [6.876, 3.673, 8.97], [5.668, 2.308, 6.572], [9.619, 3.612, 15.151], [0.536, 2.456, 10.127], [7.638, 4.477, 6.088], [7.542, 4.706, 10.006], [6.99, 2.104, 9.374], [7.037, 1.801, 5.832], [3.736, 7.984, 8.868], [0.242, 4.4, 12.292], [10.249, 10.263, 9.622], [4.227, 7.091, 6.461], [0.634, 2.072, 6.64], [2.06, 8.692, 6.942], [0.195, 8.452, 12.711], [2.479, 4.511, 14.829], [4.33, 6.208, 10.775], [8.204, 7.958, 12.056], [1.36, 5.472, 12.666], [9.095, 10.259, 17.524], [10.15, 5.696, 7.072], [0.374, 8.304, 14.352], [1.544, 3.213, 7.378], [5.978, 0.838, 9.219], [6.539, 0.26, 5.455], [0.088, 8.867, 8.774], [5.784, 6.479, 8.437], [7.687, 3.846, 7.586], [4.573, 2.698, 7.698], [6.629, 8.139, 11.934], [4.952, 7.167, 9.63], [0.469, 8.68, 7.192], [9.09, 5.178, 5.947], [6.011, 8.098, 10.432], [5.279, 3.87, 8.612], [5.949, 6.921, 12.794], [10.352, 9.984, 6.417], [4.943, 1.133, 13.376], [9.27, 9.181, 12.303], [9.738, 0.863, 8.547], [2.224, 5.836, 13.982], [5.798, 6.813, 6.83], [9.167, 4.774, 9.856], [4.536, 1.378, 8.654], [9.944, 0.983, 6.946], [3.575, 8.362, 7.279], [9.51, 8.042, 15.152], [6.461, 5.6, 6.001], [1.5, 7.145, 14.617], [6.073, 9.755, 6.672], [8.933, 10.204, 13.445], [9.519, 5.755, 8.566], [6.605, 8.215, 6.52], [3.15, 3.108, 7.037], [6.627, 10.364, 8.087], [1.504, 2.949, 8.966], [10.481, 7.232, 6.675], [5.048, 1.508, 21.852], [2.019, 8.102, 17.635], [1.546, 8.229, 23.242], [1.544, 9.483, 21.659], [3.886, 9.105, 15.031], [6.795, 5.645, 22.142], [10.043, 2.149, 15.818], [1.548, 6.758, 21.854], [6.794, 4.27, 23.612], [8.542, 9.485, 21.659], [10.296, 5.646, 22.142], [5.048, 2.978, 23.244], [3.272, 2.869, 19.865], [1.67, 4.189, 19.493], [6.694, 6.504, 18.199], [9.009, 2.53, 18.513], [8.545, 6.76, 21.852], [6.504, 9.275, 15.538], [1.499, 10.563, 17.942], [1.549, 4.232, 21.662], [10.304, 0.26, 19.921], [3.235, 8.18, 19.867], [3.398, 6.794, 18.346], [8.765, 9.388, 19.402], [2.437, 9.582, 16.289], [3.298, 1.83, 23.67], [3.295, 4.271, 23.62], [1.009, 9.684, 14.917], [10.311, 1.384, 17.732], [10.291, 1.831, 23.669], [3.298, 7.081, 23.67], [5.348, 3.824, 15.396], [5.049, 5.195, 18.04], [4.968, 3.909, 19.607], [10.379, 8.17, 19.682], [6.795, 9.521, 23.617], [8.546, 1.513, 21.843], [5.046, 6.76, 21.85], [6.926, 1.44, 15.722], [10.293, 0.395, 22.143], [1.472, 9.217, 19.55], [6.794, 7.079, 23.669], [10.296, 7.081, 23.668], [5.052, 9.484, 21.657], [5.043, 4.233, 21.661], [3.295, 0.395, 22.142], [2.298, 5.091, 17.802], [8.233, 7.729, 18.336], [1.545, 1.508, 21.859], [4.906, 9.48, 19.508], [5.047, 8.229, 23.242], [4.418, 10.346, 17.733], [3.296, 9.522, 23.611], [8.546, 2.979, 23.238], [3.773, 4.478, 16.377], [4.522, 2.81, 17.628], [8.546, 4.237, 21.656], [6.8, 1.828, 23.666], [8.545, 8.23, 23.243], [10.294, 4.273, 23.613], [6.798, 0.393, 22.141], [3.302, 5.48, 20.037], [6.152, 9.481, 12.674], [3.123, 1.468, 18.283], [8.432, 4.068, 19.575], [6.789, 5.476, 20.038], [1.546, 2.981, 23.246], [3.294, 0.254, 19.994], [3.297, 5.643, 22.146], [10.291, 9.522, 23.614], [10.306, 4.928, 19.893], [6.816, 10.117, 19.864], [9.117, 6.493, 16.558], [5.231, 7.837, 18.389], [3.041, 9.201, 12.19], [8.011, 3.748, 15.077], [5.43, 7.539, 15.075], [3.961, 6.481, 16.241], [5.339, 4.345, 12.461], [6.799, 3.174, 16.946], [6.455, 3.032, 13.736], [1.788, 1.769, 13.81], [6.646, 2.963, 19.268], [7.224, 1.61, 12.334], [2.971, 1.062, 16.11], [1.355, 2.61, 18.264], [6.98, 6.569, 16.189], [8.059, 4.926, 17.804], [8.304, 10.236, 15.479], [5.072, 0.394, 15.569]]}, "run_times": ["melt and quench of 2 cells with the learned potential PET-MAD, 64 runs (162 atoms): 2,003 to 5,338 s each on 4 vCPUs (AMD EPYC, Intel Xeon).", "r²SCAN relaxation, 128 runs (162 atoms): 145 to 901 s each on 16 vCPUs (AMD EPYC, Intel Xeon).", "HSE06 single point, 4 runs (162 atoms): 586 to 920 s each on 16 vCPUs (AMD EPYC, Intel Xeon)."]}